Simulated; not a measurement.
{"formula": "Cu2ScTe3", "space_group": "P2_1/m", "property": "band gap", "method": {"name": "HSE06, without phonons or spin–orbit coupling, but for the values that name the coupling", "program": "dft", "known_error": "In our tests HSE06 closed several narrow gaps, of up to 0.3 eV, and an optical one of 0.75 eV. A zero can also be false where the real crystal has a lower symmetry."}, "notes": ["The calculation keeps the crystal's symmetry, so it could miss a gap that needs orbitals or charges to order, or atoms to pair."], "values": {"band_gap_eV": 0.0, "band_gap_with_spin_orbit_eV": 0.0}, "structure": {"cell": {"a": 7.519, "b": 3.97, "c": 10.538, "beta": 104.38}, "sites": [["Cu", "2e", 0.0463, 0.25, 0.4221], ["Cu", "2e", 0.5829, 0.25, 0.0821], ["Sc", "2e", 0.2111, 0.25, 0.702], ["Te", "2e", 0.5846, 0.25, 0.8366], ["Te", "2e", 0.7336, 0.25, 0.5011], ["Te", "2e", 0.945, 0.25, 0.1656]], "relaxed_in": "r²SCAN+rVV10", "starting_structure": "a calculated one from the Alexandria database"}, "ground_state": {"method": "r²SCAN+rVV10", "program": "dft", "energy_above_hull_meV_per_atom": 32, "band_gap_eV": 0.0, "band_gap_with_spin_orbit_eV": 0.0, "magnetic_order": "none"}, "notes_on_the_results": {"notes": ["When HSE06 is made self-consistent with spin–orbit coupling, there is still no gap.", "The remaining notes are on the crystal's structure and ground state.", "Another structure of this formula, one from Alexandria in space group C2/m, lies 23 meV per atom below the crystal."]}, "run_times": {"this_property": ["HSE06 single point with band energies (12 atoms, 48 k-points, bands at 8 k-points): 68 s on 16 vCPUs (Intel Xeon).", "HSE06 single point (12 atoms, 48 k-points): 18 s on 16 vCPUs (AMD EPYC).", "r²SCAN+SOC single point with band energies (12 atoms, 100 k-points, with a search for the band edges over many further k-points): 59 s on 16 vCPUs (AMD EPYC).", "HSE06+SOC single point with band energies (12 atoms, 48 k-points, bands at 4 k-points): 7.0 min on 32 vCPUs (Intel Xeon).", "r²SCAN single point (12 atoms, 30 k-points): 8 s on 4 vCPUs (Intel Xeon).", "r²SCAN single point (12 atoms, 320 k-points): 11 s on 16 vCPUs (AMD EPYC).", "r²SCAN single point with band energies (12 atoms, 144 k-points, bands at 234 k-points): 18 s on 16 vCPUs (AMD EPYC).", "Together these used 4.5 vCPU-hours."]}}